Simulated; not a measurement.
{"molecule": "Mo(NtBu)2H", "what": "The cross section and rate for the ionisation of bis(tert-butylimido)hydridomolybdenum by electrons, with its polarisability, in the gas", "formula": "C8H19MoN2", "ligands": {"NtBu": "tert-butylimido"}, "about": "Each species is calculated as one molecule in vacuum, in its lowest form found. Molecules are chosen to fill series, and some have never been made.", "series": ["The ions of Mo(NtBu)2X, in the gas", "The ions of Mo(NtBu)ₙH, in the gas", "The ions of Mo(NtBu)2Hₙ, in the gas"], "method": {"structure": "The lowest form found of the neutral, a doublet, from starts that the learned potential OrbMol-v2 proposed. It was relaxed in ωB97X-D3(BJ), in PySCF.", "cross_section": "The binary-encounter-Bethe (BEB) model of Kim and Rudd (Phys. Rev. A 50, 3954), a formula with no fitted constant, on the binding and kinetic energies of Hartree–Fock orbitals from PySCF 2.15.1. Those are in def2-TZVP. The level with the largest share (57%) of the orbital that ωB97X-D3(BJ)'s ion lacks is moved to ωB97M-V's vertical ionisation energy, as is any that lies above that, and the others keep Hartree–Fock's energies, which are often too deep. The rates depend strongly on those levels, so they're rougher than the peak. It's the total over all the ions that a collision gives, but leaves out excitation followed by autoionisation. Orbitals of like energies are listed together. Atoms beyond Ne have that basis uncontracted, and SBKJC core potentials, after Huo and Kim (Chem. Phys. Lett. 319, 576). Ionisation from those cores is left out.", "on_G₀W₀'s_levels": "The same sum, on ωB97X-D3(BJ)'s orbitals in that basis, with their binding energies from PySCF's G₀W₀ (density-fitted, by analytic continuation), and with no level moved. Each estimates a band of the photoelectron spectrum, without spin–orbit coupling, though beyond about 20 eV a real band often breaks up into satellites. Levels that DFT puts deeper than 40 eV only keep DFT's energies, and are marked so. A level's make-up is Löwdin's, in the free atoms' orbitals. Each spin has levels of its own, which only roughly stand for the ion's multiplets.", "dipole_and_polarisability": "ωB97M-V without its VV10 term, in PySCF, with all electrons in x2c-TZVPPall and diffuse functions. The polarisability is the electronic part alone, from the dipole in small static fields."}, "checks_against_measurements": ["On 1 measured peak cross section of a transition metal's compound, BEB on Hartree–Fock's levels is off by 0.30 Å² (2.0%), but that is too few to judge. BEB on G₀W₀'s levels is off by 9.7%.", "The rates, and the cross sections away from the peak, aren't checked.", "On 23 measured first photoelectron bands of transition metals' compounds (mostly closed shells), G₀W₀ is off by a mean of 0.25 eV (2.6%) and at most 0.7 eV, which passes the limit of 5% that was set beforehand. Their deeper levels aren't checked.", "On 16 measured polarisabilities (of hydrides, halides, three metallocenes and OsO4), ωB97M-V is off by a mean of 0.31 Å³ (3.6%), which passes the limit of 6% that was set beforehand, as do its trends. It had no case like this one, so this counts as unchecked."], "vertical_ionisation_energy_eV": {"ωB97M-V": 7.08, "PBE0-D3(BJ)": 6.96, "r²SCAN-D4": 6.89, "B2GP-PLYP-D3(BJ)": 6.6}, "Hartree–Fock_orbitals_[binding_eV,kinetic_eV,electrons]": [[7.8, 33.8, 1, "moved to the ionisation energy"], [8.9, 41.6, 1], [10.1, 38.8, 1], [11.0, 36.9, 1], [11.0, 41.7, 1], [11.3, 43.6, 2], [11.6, 35.3, 1], [11.7, 41.0, 2], [12.0, 31.3, 1], [12.7, 34.7, 1], [13.1, 34.2, 4], [13.5, 34.1, 3], [13.9, 39.3, 2], [14.0, 28.8, 4], [14.1, 36.5, 2], [14.9, 27.2, 6], [15.1, 27.7, 2], [16.4, 27.5, 4], [16.7, 27.9, 4], [17.0, 33.5, 2], [17.3, 31.4, 2], [19.9, 42.9, 3], [20.3, 41.6, 1], [25.4, 34.8, 8], [26.0, 47.7, 2], [27.3, 47.1, 2], [31.1, 40.5, 2], [32.1, 46.7, 2], [48.3, 51.2, 1], [50.0, 49.4, 2], [53.2, 49.4, 3], [81.1, 33.0, 1], [84.0, 32.6, 1], [305.6, 435.9, 16], [423.3, 602.0, 4]], "BEB_cross_section_Å²": {"8 eV": 0.133, "10 eV": 0.503, "12 eV": 1.21, "15 eV": 3.6, "20 eV": 9.98, "30 eV": 19.5, "50 eV": 27.5, "70 eV": 29.4, "100 eV": 28.8, "200 eV": 23.0, "500 eV": 13.5, "1000 eV": 8.22}, "its_peak": {"eV": 76, "Å²": 29.4}, "BEB_rate_coefficient_for_Maxwellian_electrons_m³_per_s": {"kT = 2 eV": {"value": 8.5e-16, "with_the_methods'_highest_and_lowest_ionisation_energies": [8.5e-16, 1e-15]}, "kT = 3 eV": {"value": 5.9e-15, "with_the_methods'_highest_and_lowest_ionisation_energies": [5.9e-15, 6.4e-15]}, "kT = 5 eV": {"value": 3.7e-14, "with_the_methods'_highest_and_lowest_ionisation_energies": [3.7e-14, 3.8e-14]}, "kT = 10 eV": {"value": 2e-13, "with_the_methods'_highest_and_lowest_ionisation_energies": [2e-13, 2e-13]}}, "on_G₀W₀'s_levels": {"G₀W₀_levels_[binding_eV,kinetic_eV,electrons,make-up]": [[7.2, 41.2, 1, "44% Mo 4d, 30% N 2p"], [8.9, 45.4, 2, "66% N 2p"], [9.0, 39.2, 1, "57% N 2p"], [9.3, 38.8, 1, "39% N 2p, 25% Mo 4d"], [9.9, 44.8, 2, "43% N 2p, 30% Mo 4d"], [10.1, 43.8, 1, "38% N 2p, 33% Mo 4d"], [10.3, 43.5, 1, "35% Mo 4d, 33% N 2p"], [10.8, 27.6, 2, "45% H 1s, 32% Mo 4d"], [11.9, 35.9, 2, "64% C 2p, 26% H 1s"], [12.3, 34.1, 6, "58% C 2p, 27% H 1s"], [12.7, 39.7, 3, "42% C 2p, 24% H 1s"], [12.9, 37.7, 1, "43% C 2p, 25% H 1s"], [13.1, 29.3, 4, "57% C 2p, 41% H 1s"], [13.9, 27.7, 8, "57% C 2p, 34% H 1s"], [15.1, 28.3, 6, "65% C 2p, 23% H 1s"], [15.3, 27.8, 2, "63% C 2p, 24% H 1s"], [15.5, 33.2, 4, "49% C 2p"], [17.6, 43.4, 4, "28% C 2p, 21% H 1s"], [22.3, 35.6, 8, "47% C 2s, 32% H 1s"], [22.7, 48.5, 4, "32% N 2s, 24% C 2s"], [26.5, 43.2, 4, "47% C 2s, 23% N 2s"], [45.2, 50.3, 2, "98% Mo 4p", "DFT's"], [46.2, 49.6, 4, "95% Mo 4p", "DFT's"], [72.9, 33.1, 2, "95% Mo 4s", "DFT's"], [279.6, 435.5, 16, "99% C 1s", "DFT's"], [391.9, 601.3, 4, "100% N 1s", "DFT's"]], "BEB_cross_section_Å²": {"8 eV": 0.0985, "10 eV": 0.62, "12 eV": 1.98, "15 eV": 5.75, "20 eV": 13.6, "30 eV": 24.4, "50 eV": 32.8, "70 eV": 34.5, "100 eV": 33.3, "200 eV": 26.2, "500 eV": 15.3, "1000 eV": 9.25}, "its_peak": {"eV": 72, "Å²": 34.5}, "BEB_rate_coefficient_for_Maxwellian_electrons_m³_per_s": {"kT = 2 eV": 1.2e-15, "kT = 3 eV": 8.4e-15, "kT = 5 eV": 5e-14, "kT = 10 eV": 2.5e-13}, "agreement": "Its first level, at 7.19 eV, is 2% above ωB97M-V's vertical ionisation energy. Its peak is 17% above that on Hartree–Fock's levels, and its rate at kT = 3 eV is 44% above theirs."}, "in_ωB97M-V": {"dipole_moment_D": 1.4, "mean_polarisability_Å³": 25.2}, "atoms_in_ωB97X-D3(BJ)_Å": "Mo 0.000 0.000 0.000; C 1.856 2.355 -2.303; C 1.925 0.822 -2.315; C 3.385 0.352 -2.257; C 1.234 0.258 -3.563; N 1.258 0.327 -1.129; H 2.339 2.752 -1.397; H 0.809 2.693 -2.307; H 2.365 2.773 -3.187; H 3.434 -0.748 -2.241; H 3.943 0.715 -3.135; H 3.874 0.733 -1.348; H 0.190 0.600 -3.611; H 1.236 -0.842 -3.540; H 1.751 0.592 -4.477; C -2.326 1.962 -2.111; C -2.648 0.573 -1.547; C -3.953 0.616 -0.739; C -2.753 -0.462 -2.675; N -1.587 0.175 -0.645; H -2.196 2.686 -1.293; H -1.395 1.934 -2.696; H -3.140 2.311 -2.767; H -4.168 -0.371 -0.303; H -3.872 1.346 0.081; H -4.798 0.904 -1.385; H -1.806 -0.520 -3.233; H -3.558 -0.191 -3.376; H -2.969 -1.459 -2.262; H 0.152 1.175 1.266", "run_times": ["ωB97X-D3(BJ) relaxations of a neutral species, with its vibrations, and its single points in four functionals and with spin–orbit coupling, and its ions at that structure, its Hartree–Fock orbitals and its dipole in small fields, in PySCF (30 atoms): 2,487 s on 16 vCPUs (AMD EPYC).", "ωB97X-D3(BJ) single points of a neutral and its cation, with the neutral's Hartree–Fock orbitals and G0W0 levels, in PySCF (30 atoms): 1,366 s on 16 vCPUs (AMD EPYC)."]}